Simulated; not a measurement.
{"formula": "FeIn2AlO6", "space_group": "R3", "property": "magnetocrystalline anisotropy and orbital moments", "method": {"name": "r²SCAN with spin–orbit coupling, in the projected form, by second variation", "program": "dft", "known_error": "On insulators with first-row d³ or high-spin d⁵ ions in our tests, it missed the measured anisotropy by up to 0.35 meV per magnetic atom. On eight of those in the DFT code, second variation missed by up to 0.13 meV, which was half of that crystal's measured value, and gave the wrong sign for one with a tiny anisotropy. r²SCAN has no unique form for spins that can tilt. On 60 random magnets with small cells, in the DFT code but with older PAW data and coarser k-meshes, the spin–orbit part in its multicollinear form, which we trust less, differed from the projected form's by a median of 21%, and had the other sign for 6. In the projected form, second variation came within 10% of self-consistent runs for 56 of the 58 of those that had both."}, "notes": ["The anisotropy is for 0 K, and includes the dipolar energy. We haven't tested the orbital moments against measurements.", "An element's sites are numbered as they come in the structure.", "The remaining notes are on the crystal's structure and ground state.", "In our tests on oxides, the gap in r²SCAN with a U missed measured ones by 0.5 eV on average, and was about as often too wide as too narrow.", "r²SCAN+U can choose the wrong magnetic order, or give one to a crystal that really has none."], "caution": "Some of these results are doubtful; see the notes after them.", "structure": {"cell": {"a": 5.222, "c": 13.735}, "sites": [["Fe", "3a", 0, 0, 0], ["In", "3a", 0, 0, 0.2173], ["In", "3a", 0, 0, 0.7218], ["Al", "3a", 0, 0, 0.5046], ["O", "9b", 0.0031, 0.3854, 0.77], ["O", "9b", 0.0255, 0.6292, 0.2655]], "relaxed_in": "r²SCAN+U (U = 2.5 eV on Fe)", "starting_structure": "a calculated one from the Alexandria database"}, "values": {"anisotropy_constant_MJ_per_m3": 0.042, "anisotropy_energy_meV_per_magnetic_atom": 0.028, "easy_axis": "[−0.04 1 −0.01]", "hard_axis": "[1 0.49 −0.92]", "direction_is_clear_of_the_known_error": false, "orbital_moments_μB": {"spins along [−0.04 1 −0.01]": {"Fe": 0.016}, "spins along [1 0.53 0.12]": {"Fe": 0.015}}}, "ground_state": {"method": "r²SCAN+U", "program": "dft", "energy_above_hull_meV_per_atom": 60, "magnetic_order": "antiferromagnetic"}, "notes_on_the_results": {"notes": ["In the calculated order, spins are opposed in 2/3 of the Fe–Fe pairs at 5.22 Å and in 2/3 at 5.48 Å. The real crystal's pattern can be another.", "Spin–orbit coupling is added to the collinear state by second variation. In r²SCAN the spin moments within atomic spheres are Fe ±3.90, O1 ±0.07, O2 ±0.13 μB. This calculation leaves out the U, so its moments and gap differ from the ground state's. Without spin–orbit coupling, and on a rough k-mesh, the gap is about 2.0 eV.", "The easiest direction comes out as [−0.04 1 −0.01]. Spins along [1 0.53 0.12] cost 0.0285 meV per magnetic atom more, and along [1 0.49 −0.92], the hardest, 0.0848. The barrier between the first two is K = 0.042 MJ/m³. K is less than semilocal functionals usually miss by in an insulator, so which direction is easier isn't settled. The order has less symmetry than the crystal, and this is for the domain whose spins are reversed by the shortest step along [110] and kept by that along b.", "In meV per magnetic atom, the energy along [1 0.53 0.12] less that along [−0.04 1 −0.01] is made of +0.0071 from spin–orbit coupling in second variation and +0.0213 from the dipolar fields between the atoms (without a sample's shape). Half the change in each element's spin–orbit energy is Fe +0.0045, In +0.0028, Al +0.0000, O −0.0001. That splits what two elements cause together equally between them, and would add up to the first part if second order were exact.", "Orbital moments are means over a site's atoms, projected on orthogonalised (Löwdin) atomic orbitals, in second variation, and positive where parallel to the atom's spin.", "The dipolar part is summed over the spin density of the run without spin–orbit coupling. It leaves out each atom's field on itself, taking an atom to be all the points that lie nearest to it. With touching spheres as the atoms, it would be +0.0210 meV per magnetic atom, in place of +0.0213.", "In its projected form, r²SCAN sees the spin density only along the direction that is being tested, so a tilt of the spins away from that direction has no exchange field.", "The finest k-mesh has 384 points, with a smearing of 0.05 eV. The directions are compared by their free energies at that smearing. The PAW data and the cutoff, of 594 eV, are the defaults of the DFT code."]}, "run_times": {"this_property": ["r²SCAN single point (20 atoms, 48 k-points, spin-polarised): 92 s on 4 vCPUs (Intel Xeon).", "NumPy and SciPy, dipolar sum over the spin density: 23 s on 4 vCPUs (Intel Xeon).", "r²SCAN single point with force-theorem magnetic anisotropy, continued from the converged state, 2 runs (20 atoms, 48 k-points, spin-polarised): 2.0 min and 26 min (384-point k-mesh for the non-self-consistent bands) on 4 vCPUs (Intel Xeon).", "Together these used 2.0 vCPU-hours."]}}